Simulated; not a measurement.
{"subject": "A step of wet etching: the Zr–O bond of Zr(OH)₃–OZr(OH)₃, attacked in water by HO₂⁻, keeping its O–O bond, with 3 further water molecules", "context": "The cluster is a free molecule that stands for one site of ZrO₂, with no lattice to hold it. A metal starts with at most four neighbours here, fewer than it has in many solids, and so may react far more easily than its film. Its levels include its uptake of water, which is taken to be fast, so they aren't like for like with a nonmetal's. It can take up only the case's own few waters, which it shares with any second metal, so it may still have too few. The etchant is met in the SC-1 clean. Clusters and etchants are crossed systematically, so this needn't be a workable etch, and one step's rate isn't a film's etch rate.", "cluster_smiles": "[OH][Zr]([OH])([OH])[O:2][Zr:1]([OH])([OH])[OH]", "etchant_smiles": "[O-:3]O", "numbered_atoms": "1 is the centre, 2 leaves it, and 3 or an atom like it attacks. Protons on N, O, S and halogens are free to move, so the names are of the starting forms.", "total_charge": -1, "method": {"search": "A learned potential (OrbMol-v2), with a correction for the solvent that we fitted to DFT, searched at random for the complexes, intermediates and saddles, with protons passing directly or by way of the other molecules. It kept only paths on which the named etchant breaks the named bond, though a water may bind the centre too, and which leave the cluster's other bonds whole. So an attack by another of the molecules, on another bond or on a capping group may be faster. It also left out structures with a further bridge to a metal, which can be much lower. Most of that search ran on a quicker network that we taught to copy the potential, which then refined the lowest. A second search tried more of the waters on each metal, and other ways of sharing them and their protons, at the minima and saddles of the likelier paths, and a third did so again at those that then seemed to decide the barrier. DFT converged those that seemed clearly lower, and ωB97M-V chose among them. B3LYP-D4 binds each of a metal's ligands about 10 kJ/mol more weakly than ωB97M-V. That, and its liking for H₃O⁺, were then allowed for in choosing those forms, the paths and the side wells. All structures are closed shells, so no path by way of radicals, or of the solid's own electrons and holes, was searched.", "structures_and_vibrations": "B3LYP-D4 in PySCF, in a C-PCM continuum of water with SMD's radii (but at least 2 Å for metals), then converged the lowest candidates, followed each saddle downhill to both its ends by relaxations in short steps, and gave the vibrations, by differences of its forces. Its basis is def2-SVP on H to F, and def2-TZVP on heavier atoms without the main groups' f functions, with diffuse functions on N, chalcogens and halogens. Every structure, vibration and energy here is from DFT or beyond. ", "energies": "Final energies are single points by PySCF, in the def2-TZVPD basis with density fitting, in SMD's continuum of water at 25 °C, with SMD18's radii for Br and I and at least 2 Å for each metal. Elements past Kr have def2's scalar-relativistic core potentials, and there is no other relativity, no spin–orbit coupling and no counterpoise correction. The second continuum is C-PCM, with 1.2 times the van der Waals radii (1.32 Å for H, and at least 2.4 Å for metals) and no surface tensions. The values in a vacuum are on the same structures. There most ions with two or more negative charges don't bind their last electrons, which only the basis holds in. CCSD(T) is a composite estimate of its basis limit in a vacuum, with ωB97M-V's solvation energy added: Hartree–Fock in quadruple zeta, MP2's correlation extrapolated from triple and quadruple zeta (both by PySCF), and Psi4's DLPNO-CCSD(T) less its local MP2 in triple zeta, with its normal cut-offs, but for a tight one on pairs and looser ones on triples. The bases are jun-cc-pV(n+d)Z for H, B to F and Al to Cl, cc-pwCVnZ for the d block, and aug-cc-pwCVnZ less its highest diffuse shell for the heavier p block, with core potentials from Cu on. The d block's outer cores and the heavier p block's d shells are correlated, and other cores are frozen. On 14 small reactions of ours, the local approximation was 0.014 eV (0.6% of their mean size) from canonical CCSD(T) on average, and at most 0.04 eV (3%), and bound every complex a little too weakly.", "charges_and_bond_orders": "Charges, Wiberg's bond orders (both in intrinsic atomic orbitals) and frontier levels are ωB97M-V's in SMD. Atoms are numbered by their lines in that point's own structure, and angles are in degrees.", "free_energies": "A free energy adds to each method's energy the zero-point and thermal terms of a rigid rotor and harmonic oscillator, with Grimme's free-rotor entropy for soft modes, at 1 mol/L. Each state is the lowest arrangement that was found for it, with no symmetry number or entropy of conformers, so values are for one bond. Changes of conformer and of hydrogen bonds, the moves of protons away from an intermediate's centre or within the reactants' and products' complexes, and a metal's uptake of water are all taken to be fast.", "barriers_and_rates": "The barrier is the largest rise in free energy along the path, from the separate reactants, their complex, or any intermediate that is reached before that rise's top. B3LYP-D4, with estimated thermal terms, judges which minima off the path are so reached. But where such a minimum seemed deep enough to raise the barrier, and its way in lay within about 30 kJ/mol of that top, ωB97M-V at 25 °C settles it for all methods. Every method's barrier is along the path that is lowest by ωB97M-V, which needn't be its own lowest. Rates are Eyring's, with no tunnelling or recrossing. The continuum is that of pure water at 25 °C at every temperature, which is a rough stand-in for a hot or concentrated bath, and its own entropy is counted in the energy. Bringing molecules together costs a gas's entropy here, so a barrier from the separate reactants probably grows too fast with temperature, by roughly 15 kJ/mol in 100 K, and these rates give no reliable activation energy."}, "known_errors": "These calculations missed their check against measurements, in every method. On 31 measured rates of molecules in water, ωB97M-V's barriers are 13 kJ/mol (17%) off on average, which is over a hundredfold in rate. It orders 49 of 53 clearly different pairs of molecules' rates rightly, but its differences are about as far off as the measured ones are large. Against 19 etch rates of Si, Ge and their compounds, each taken as one site's barrier, it's 27 kJ/mol (30%) off, and orders only 16 of 21 clear pairs rightly, so it doesn't predict selectivities. Its 22 activation energies are 30 kJ/mol (51%) too low on average. No molecule tested an oxidation, fluoride's attack on Si, or any bond of Si or Ge but Si–O, and nothing tested HfO₂, ZrO₂, a low-k film or any III–V compound but AlN. For metals, ωB97M-V's barriers are 15 kJ/mol (29%) too low on average for eight exchanges on dissolved Al and Ga. Against nine etch rates of metals' oxides they are 44 (54%) too low, and order only 8 of 14 clear pairs rightly. In our own tests, three new searches in place of the one, with an earlier and less thorough way of following them up, moved 102 barriers by 4 kJ/mol (6%) on average, 13 of them by over 10, and by at most 26. Converging and vibrating the structures again in a triple-zeta basis on every atom moved 21 smaller cases' barriers by 1.2 kJ/mol (1.4%) on average, and by at most 4. The forces leave out the grid's response. Adding it, on a finer grid, moved 34 structures' free energies by 0.3 kJ/mol on average (0.4% of a typical barrier), and by at most 3.", "separate_reactants": {"about": "The zero of every level is the cluster alone at 1 mol/L, and the etchant together with its waters at 1 mol/L, each in the continuum. Its metal has taken up no more water there, so the other levels include any that it then binds. The etchant's waters are arranged as in a further search, for forms with fewer hydrogen bonds, whose softer vibrations lower the free energy. ", "cluster": {"centre": "Zr6", "centre's_charge": 1.84, "centre's_neighbours": [{"atoms": "Zr6–O5", "group": "O(Zr), which leaves", "length_ang": 1.965, "bond_order": 0.93, "charge": -0.84, "hydrogen_bonds_accepted": 0}, {"atoms": "Zr6–O7", "group": "OH", "length_ang": 2.01, "bond_order": 0.8, "charge": -0.86, "hydrogen_bonds_accepted": 1, "angle_from_the_leaving_atom": 103}, {"atoms": "Zr6–O8", "group": "OH", "length_ang": 1.994, "bond_order": 0.86, "charge": -0.87, "hydrogen_bonds_accepted": 0, "angle_from_the_leaving_atom": 111}, {"atoms": "Zr6–O9", "group": "OH", "length_ang": 1.986, "bond_order": 0.89, "charge": -0.86, "hydrogen_bonds_accepted": 0, "angle_from_the_leaving_atom": 114}], "highest_filled_eV": -10.892, "lowest_empty_eV": 0.507}, "etchant_with_its_waters": {"molecules": "HO₂⁻ + 3 H₂O", "highest_filled_eV": -8.871, "imaginary_modes_counted_as_real_per_cm": ["54i"]}}, "mechanism": "binding first: the metal takes a new group, beside its waters or in place of one, and the bond breaks afterwards", "lowest_path_found": [{"point": "the reactants' complex", "molecules": "Zr₂H₁₁O₁₀⁻ + H₂O₂", "free_energy_at_25_C_kJ_per_mol": {"ωB97M-V": -78.9, "PBE0-D3(BJ)": -59.0, "r²SCAN-D4": -78.0, "LC-ωPBE-D3(BJ)": -70.3, "ωB97M-V in C-PCM": -129.1}, "energy_without_thermal_terms_by_ωB97M-V_kJ_per_mol": -175.0, "centre": "Zr6", "centre's_charge": 1.68, "centre's_neighbours": [{"atoms": "Zr6–O5", "group": "O(Zr), which leaves", "length_ang": 2.067, "bond_order": 0.7, "charge": -0.86, "hydrogen_bonds_accepted": 0}, {"atoms": "Zr6–O7", "group": "OH", "length_ang": 2.129, "bond_order": 0.57, "charge": -0.88, "hydrogen_bonds_accepted": 1, "angle_from_the_leaving_atom": 86}, {"atoms": "Zr6–O8", "group": "OH", "length_ang": 2.124, "bond_order": 0.58, "charge": -0.88, "hydrogen_bonds_accepted": 1, "angle_from_the_leaving_atom": 89}, {"atoms": "Zr6–O9", "group": "OH", "length_ang": 2.052, "bond_order": 0.75, "charge": -0.92, "hydrogen_bonds_accepted": 0, "angle_from_the_leaving_atom": 166}, {"atoms": "Zr6–O13", "group": "OH", "length_ang": 2.025, "bond_order": 0.81, "charge": -0.89, "hydrogen_bonds_accepted": 0, "angle_from_the_leaving_atom": 99}, {"atoms": "Zr6–O14", "group": "OH₂", "length_ang": 2.434, "bond_order": 0.24, "charge": -0.75, "hydrogen_bonds_accepted": 0, "angle_from_the_leaving_atom": 83}]}, {"point": "saddle 1", "what": "Between the two ends of its descents, Zr6–O11 forms.", "unstable_mode_per_cm": "122i", "that_mode_mostly_changes": ["Zr6–O11"], "free_energy_at_25_C_kJ_per_mol": {"ωB97M-V": -68.5, "PBE0-D3(BJ)": -40.3, "r²SCAN-D4": -64.2, "LC-ωPBE-D3(BJ)": -58.1, "ωB97M-V in C-PCM": -115.7}, "energy_without_thermal_terms_by_ωB97M-V_kJ_per_mol": -164.0, "centre": "Zr6", "centre's_charge": 1.75, "centre's_neighbours": [{"atoms": "Zr6–O5", "group": "OH(Zr), which leaves", "length_ang": 2.149, "bond_order": 0.51, "charge": -0.82, "hydrogen_bonds_accepted": 0}, {"atoms": "Zr6–O7", "group": "OH", "length_ang": 2.01, "bond_order": 0.85, "charge": -0.87, "hydrogen_bonds_accepted": 0, "angle_from_the_leaving_atom": 117}, {"atoms": "Zr6–O8", "group": "OH", "length_ang": 2.107, "bond_order": 0.6, "charge": -0.89, "hydrogen_bonds_accepted": 1, "angle_from_the_leaving_atom": 82}, {"atoms": "Zr6–O9", "group": "OH", "length_ang": 2.013, "bond_order": 0.84, "charge": -0.87, "hydrogen_bonds_accepted": 0, "angle_from_the_leaving_atom": 87}, {"atoms": "Zr6–O11", "group": "OH(O)", "length_ang": 3.097, "bond_order": 0.07, "charge": -0.46, "hydrogen_bonds_accepted": 0, "angle_from_the_leaving_atom": 72}, {"atoms": "Zr6–O13", "group": "OH", "length_ang": 2.053, "bond_order": 0.7, "charge": -0.86, "hydrogen_bonds_accepted": 1, "angle_from_the_leaving_atom": 131}]}, {"point": "intermediate 1", "what": "an intermediate with the bond whole, and a new group other than water on the metal", "molecules": "Zr₂H₁₃O₁₂⁻", "free_energy_at_25_C_kJ_per_mol": {"ωB97M-V": -106.8, "PBE0-D3(BJ)": -77.1, "r²SCAN-D4": -102.2, "LC-ωPBE-D3(BJ)": -99.3, "ωB97M-V in C-PCM": -167.3}, "energy_without_thermal_terms_by_ωB97M-V_kJ_per_mol": -187.6, "centre": "Zr6", "centre's_charge": 1.71, "centre's_neighbours": [{"atoms": "Zr6–O5", "group": "OH(Zr), which leaves", "length_ang": 2.192, "bond_order": 0.44, "charge": -0.84, "hydrogen_bonds_accepted": 0}, {"atoms": "Zr6–O7", "group": "OH", "length_ang": 2.02, "bond_order": 0.82, "charge": -0.88, "hydrogen_bonds_accepted": 0, "angle_from_the_leaving_atom": 89}, {"atoms": "Zr6–O8", "group": "OH", "length_ang": 2.084, "bond_order": 0.64, "charge": -0.86, "hydrogen_bonds_accepted": 1, "angle_from_the_leaving_atom": 89}, {"atoms": "Zr6–O9", "group": "OH", "length_ang": 2.017, "bond_order": 0.84, "charge": -0.87, "hydrogen_bonds_accepted": 0, "angle_from_the_leaving_atom": 172}, {"atoms": "Zr6–O11", "group": "OH(O)", "length_ang": 2.38, "bond_order": 0.27, "charge": -0.43, "hydrogen_bonds_accepted": 0, "angle_from_the_leaving_atom": 81}, {"atoms": "Zr6–O13", "group": "OH", "length_ang": 2.113, "bond_order": 0.59, "charge": -0.9, "hydrogen_bonds_accepted": 1, "angle_from_the_leaving_atom": 83}]}, {"point": "saddle 2", "what": "Between the two ends of its descents, H21 moves from O11 to O4.", "unstable_mode_per_cm": "471i", "that_mode_mostly_changes": ["O4–H21", "O11–H21"], "free_energy_at_25_C_kJ_per_mol": {"ωB97M-V": -111.6, "PBE0-D3(BJ)": -83.2, "r²SCAN-D4": -109.3, "LC-ωPBE-D3(BJ)": -105.8, "ωB97M-V in C-PCM": -172.9}, "energy_without_thermal_terms_by_ωB97M-V_kJ_per_mol": -184.3, "note": "By ωB97M-V, with the thermal terms, it lies under a neighbouring minimum, and so is no barrier from that side.", "centre": "Zr6", "centre's_charge": 1.7, "centre's_neighbours": [{"atoms": "Zr6–O5", "group": "OH(Zr), which leaves", "length_ang": 2.207, "bond_order": 0.42, "charge": -0.84, "hydrogen_bonds_accepted": 0}, {"atoms": "Zr6–O7", "group": "OH", "length_ang": 2.017, "bond_order": 0.82, "charge": -0.88, "hydrogen_bonds_accepted": 0, "angle_from_the_leaving_atom": 89}, {"atoms": "Zr6–O8", "group": "OH", "length_ang": 2.105, "bond_order": 0.59, "charge": -0.87, "hydrogen_bonds_accepted": 1, "angle_from_the_leaving_atom": 84}, {"atoms": "Zr6–O9", "group": "OH", "length_ang": 2.009, "bond_order": 0.86, "charge": -0.86, "hydrogen_bonds_accepted": 0, "angle_from_the_leaving_atom": 173}, {"atoms": "Zr6–O11", "group": "OH(O)", "length_ang": 2.315, "bond_order": 0.32, "charge": -0.47, "hydrogen_bonds_accepted": 0, "angle_from_the_leaving_atom": 83}, {"atoms": "Zr6–O13", "group": "OH", "length_ang": 2.112, "bond_order": 0.6, "charge": -0.9, "hydrogen_bonds_accepted": 1, "angle_from_the_leaving_atom": 86}], "other_changing_bonds": [{"atoms": "O4–H21", "length_ang": 1.217, "bond_order": 0.41}, {"atoms": "O11–H21", "length_ang": 1.189, "bond_order": 0.43}]}, {"point": "intermediate 2", "what": "an intermediate with the bond whole, and a new group other than water on the metal", "molecules": "Zr₂H₁₁O₁₁⁻ + H₂O", "free_energy_at_25_C_kJ_per_mol": {"ωB97M-V": -111.5, "PBE0-D3(BJ)": -85.9, "r²SCAN-D4": -111.4, "LC-ωPBE-D3(BJ)": -103.3, "ωB97M-V in C-PCM": -164.7}, "energy_without_thermal_terms_by_ωB97M-V_kJ_per_mol": -199.8, "centre": "Zr6", "centre's_charge": 1.73, "centre's_neighbours": [{"atoms": "Zr6–O5", "group": "OH(Zr), which leaves", "length_ang": 2.204, "bond_order": 0.43, "charge": -0.83, "hydrogen_bonds_accepted": 0}, {"atoms": "Zr6–O7", "group": "OH", "length_ang": 2.023, "bond_order": 0.81, "charge": -0.89, "hydrogen_bonds_accepted": 0, "angle_from_the_leaving_atom": 86}, {"atoms": "Zr6–O8", "group": "OH", "length_ang": 2.111, "bond_order": 0.57, "charge": -0.85, "hydrogen_bonds_accepted": 2, "angle_from_the_leaving_atom": 81}, {"atoms": "Zr6–O9", "group": "OH", "length_ang": 2.011, "bond_order": 0.85, "charge": -0.86, "hydrogen_bonds_accepted": 0, "angle_from_the_leaving_atom": 170}, {"atoms": "Zr6–O10", "group": "O(O)", "length_ang": 2.078, "bond_order": 0.62, "charge": -0.54, "hydrogen_bonds_accepted": 0, "angle_from_the_leaving_atom": 92}, {"atoms": "Zr6–O11", "group": "OH(O)", "length_ang": 2.236, "bond_order": 0.33, "charge": -0.44, "hydrogen_bonds_accepted": 0, "angle_from_the_leaving_atom": 85}]}, {"point": "saddle 3", "what": "Between the two ends of its descents, Zr6–O11 goes from 2.33 to 2.10 Å and H21 moves from O11 to O4.", "unstable_mode_per_cm": "95i", "that_mode_mostly_changes": ["O4–H21"], "free_energy_at_25_C_kJ_per_mol": {"ωB97M-V": -83.1, "PBE0-D3(BJ)": -43.6, "r²SCAN-D4": -74.1, "LC-ωPBE-D3(BJ)": -68.7, "ωB97M-V in C-PCM": -125.9}, "energy_without_thermal_terms_by_ωB97M-V_kJ_per_mol": -180.8, "centre": "Zr6", "centre's_charge": 1.7, "centre's_neighbours": [{"atoms": "Zr6–O5", "group": "OH(Zr), which leaves", "length_ang": 2.175, "bond_order": 0.47, "charge": -0.85, "hydrogen_bonds_accepted": 0}, {"atoms": "Zr6–O7", "group": "OH", "length_ang": 2.152, "bond_order": 0.52, "charge": -0.87, "hydrogen_bonds_accepted": 2, "angle_from_the_leaving_atom": 82}, {"atoms": "Zr6–O8", "group": "OH₂", "length_ang": 2.328, "bond_order": 0.31, "charge": -0.69, "hydrogen_bonds_accepted": 0, "angle_from_the_leaving_atom": 88}, {"atoms": "Zr6–O9", "group": "OH", "length_ang": 2.063, "bond_order": 0.73, "charge": -0.92, "hydrogen_bonds_accepted": 0, "angle_from_the_leaving_atom": 98}, {"atoms": "Zr6–O10", "group": "O(O)", "length_ang": 2.11, "bond_order": 0.57, "charge": -0.52, "hydrogen_bonds_accepted": 0, "angle_from_the_leaving_atom": 85}, {"atoms": "Zr6–O11", "group": "OH(O)", "length_ang": 2.318, "bond_order": 0.27, "charge": -0.39, "hydrogen_bonds_accepted": 0, "angle_from_the_leaving_atom": 81}, {"atoms": "Zr6–O13", "group": "OH", "length_ang": 2.038, "bond_order": 0.79, "charge": -0.89, "hydrogen_bonds_accepted": 0, "angle_from_the_leaving_atom": 166}], "other_changing_bonds": [{"atoms": "O4–H21", "length_ang": 2.574, "bond_order": 0}]}, {"point": "intermediate 3", "what": "an intermediate with the bond whole, and a new group other than water on the metal", "molecules": "Zr₂H₁₃O₁₂⁻", "free_energy_at_25_C_kJ_per_mol": {"ωB97M-V": -128.8, "PBE0-D3(BJ)": -95.6, "r²SCAN-D4": -125.4, "LC-ωPBE-D3(BJ)": -117.1, "ωB97M-V in C-PCM": -180.1}, "energy_without_thermal_terms_by_ωB97M-V_kJ_per_mol": -216.1, "centre": "Zr6", "centre's_charge": 1.66, "centre's_neighbours": [{"atoms": "Zr6–O5", "group": "OH(Zr), which leaves", "length_ang": 2.184, "bond_order": 0.45, "charge": -0.84, "hydrogen_bonds_accepted": 0}, {"atoms": "Zr6–O7", "group": "OH₂", "length_ang": 2.315, "bond_order": 0.31, "charge": -0.75, "hydrogen_bonds_accepted": 0, "angle_from_the_leaving_atom": 78}, {"atoms": "Zr6–O8", "group": "OH", "length_ang": 2.041, "bond_order": 0.77, "charge": -0.9, "hydrogen_bonds_accepted": 0, "angle_from_the_leaving_atom": 160}, {"atoms": "Zr6–O9", "group": "OH", "length_ang": 2.07, "bond_order": 0.71, "charge": -0.93, "hydrogen_bonds_accepted": 0, "angle_from_the_leaving_atom": 91}, {"atoms": "Zr6–O10", "group": "O(O)", "length_ang": 2.059, "bond_order": 0.67, "charge": -0.56, "hydrogen_bonds_accepted": 0, "angle_from_the_leaving_atom": 98}, {"atoms": "Zr6–O11", "group": "O(O)", "length_ang": 2.097, "bond_order": 0.56, "charge": -0.53, "hydrogen_bonds_accepted": 1, "angle_from_the_leaving_atom": 91}, {"atoms": "Zr6–O13", "group": "OH₂", "length_ang": 2.405, "bond_order": 0.25, "charge": -0.71, "hydrogen_bonds_accepted": 0, "angle_from_the_leaving_atom": 80}]}, {"point": "saddle 4", "what": "Between the two ends of its descents, Zr6–O5 breaks.", "unstable_mode_per_cm": "76i", "that_mode_mostly_changes": ["O5–Zr6"], "free_energy_at_25_C_kJ_per_mol": {"ωB97M-V": -86.0, "PBE0-D3(BJ)": -62.9, "r²SCAN-D4": -91.0, "LC-ωPBE-D3(BJ)": -76.3, "ωB97M-V in C-PCM": -136.7}, "energy_without_thermal_terms_by_ωB97M-V_kJ_per_mol": -173.1, "centre": "Zr6", "centre's_charge": 1.7, "centre's_neighbours": [{"atoms": "Zr6–O5", "group": "OH(Zr), which leaves", "length_ang": 3.166, "bond_order": 0.05, "charge": -0.86, "hydrogen_bonds_accepted": 1}, {"atoms": "Zr6–O3", "group": "OH", "length_ang": 2.101, "bond_order": 0.6, "charge": -0.88, "hydrogen_bonds_accepted": 1, "angle_from_the_leaving_atom": 86}, {"atoms": "Zr6–O7", "group": "OH", "length_ang": 2.054, "bond_order": 0.73, "charge": -0.92, "hydrogen_bonds_accepted": 0, "angle_from_the_leaving_atom": 67}, {"atoms": "Zr6–O8", "group": "OH₂", "length_ang": 2.323, "bond_order": 0.29, "charge": -0.74, "hydrogen_bonds_accepted": 0, "angle_from_the_leaving_atom": 53}, {"atoms": "Zr6–O9", "group": "OH", "length_ang": 2.106, "bond_order": 0.59, "charge": -0.88, "hydrogen_bonds_accepted": 1, "angle_from_the_leaving_atom": 77}, {"atoms": "Zr6–O10", "group": "O(O)", "length_ang": 2.051, "bond_order": 0.68, "charge": -0.57, "hydrogen_bonds_accepted": 0, "angle_from_the_leaving_atom": 140}, {"atoms": "Zr6–O11", "group": "O(O)", "length_ang": 2.035, "bond_order": 0.72, "charge": -0.55, "hydrogen_bonds_accepted": 0, "angle_from_the_leaving_atom": 173}]}, {"point": "the products' complex", "molecules": "ZrH₈O₆ + ZrH₅O₆⁻", "free_energy_at_25_C_kJ_per_mol": {"ωB97M-V": -95.4, "PBE0-D3(BJ)": -74.3, "r²SCAN-D4": -102.2, "LC-ωPBE-D3(BJ)": -86.6, "ωB97M-V in C-PCM": -142.1}, "energy_without_thermal_terms_by_ωB97M-V_kJ_per_mol": -184.6, "centre": "Zr6", "centre's_charge": 1.72, "centre's_neighbours": [{"atoms": "Zr6–O5", "group": "OH(Zr), which leaves", "length_ang": 4.113, "bond_order": 0, "charge": -0.87, "hydrogen_bonds_accepted": 1}, {"atoms": "Zr6–O7", "group": "OH", "length_ang": 2.061, "bond_order": 0.73, "charge": -0.92, "hydrogen_bonds_accepted": 0}, {"atoms": "Zr6–O8", "group": "OH", "length_ang": 2.09, "bond_order": 0.62, "charge": -0.86, "hydrogen_bonds_accepted": 1}, {"atoms": "Zr6–O9", "group": "OH₂", "length_ang": 2.322, "bond_order": 0.3, "charge": -0.75, "hydrogen_bonds_accepted": 0}, {"atoms": "Zr6–O10", "group": "O(O)", "length_ang": 2.08, "bond_order": 0.58, "charge": -0.53, "hydrogen_bonds_accepted": 1}, {"atoms": "Zr6–O11", "group": "O(O)", "length_ang": 2.051, "bond_order": 0.66, "charge": -0.57, "hydrogen_bonds_accepted": 0}, {"atoms": "Zr6–O13", "group": "OH", "length_ang": 2.053, "bond_order": 0.74, "charge": -0.92, "hydrogen_bonds_accepted": 0}]}], "barrier": {"at_25_C_kJ_per_mol": {"ωB97M-V": 42.8, "PBE0-D3(BJ)": 42.3, "r²SCAN-D4": 37.2, "LC-ωPBE-D3(BJ)": 40.7, "ωB97M-V in C-PCM": 43.4}, "range_over_the_methods_kJ_per_mol": 6.2, "that_range_as_percent_of_ωB97M-V's_barrier": 14, "by_ωB97M-V_it_runs": "from intermediate 3 to saddle 4", "its_parts_by_ωB97M-V_kJ_per_mol": {"energy_in_a_vacuum": 27.4, "the_continuum": 15.6, "zero_point_energy": -0.9, "thermal_enthalpy": -3.4, "minus_T_times_entropy": 4.1}, "the_same_rise_by_the_structures'_B3LYP-D4_kJ_per_mol": 26.3}, "rates": [{"celsius": 25, "barrier_by_ωB97M-V_kJ_per_mol": 42.8, "log10_of_the_rate_per_second_with_1_mol_per_L_of_etchant": {"ωB97M-V": 5.3, "PBE0-D3(BJ)": 5.4, "r²SCAN-D4": 6.3, "LC-ωPBE-D3(BJ)": 5.7, "ωB97M-V in C-PCM": 5.2}}, {"celsius": 80, "barrier_by_ωB97M-V_kJ_per_mol": 43.5, "log10_of_the_rate_per_second_with_1_mol_per_L_of_etchant": {"ωB97M-V": 6.4, "PBE0-D3(BJ)": 6.5, "r²SCAN-D4": 7.3, "LC-ωPBE-D3(BJ)": 6.7, "ωB97M-V in C-PCM": 6.3}}], "another_path": {"mechanism": "binding first: the metal takes a new group, beside its waters or in place of one, and the bond breaks afterwards", "points": ["the reactants' complex", {"point": "saddle 5", "what": "Between the two ends of its descents, Zr6–O11 forms and H21 moves from O11 to O4.", "unstable_mode_per_cm": "75i", "that_mode_mostly_changes": ["Zr6–O11"], "free_energy_at_25_C_kJ_per_mol": {"ωB97M-V": -64.6, "PBE0-D3(BJ)": -40.0, "r²SCAN-D4": -62.7, "LC-ωPBE-D3(BJ)": -54.3, "ωB97M-V in C-PCM": -118.7}, "energy_without_thermal_terms_by_ωB97M-V_kJ_per_mol": -160.1, "centre": "Zr6", "centre's_charge": 1.71, "centre's_neighbours": [{"atoms": "Zr6–O5", "group": "O(Zr), which leaves", "length_ang": 1.952, "bond_order": 0.96, "charge": -0.86, "hydrogen_bonds_accepted": 0}, {"atoms": "Zr6–O7", "group": "OH₂", "length_ang": 2.331, "bond_order": 0.3, "charge": -0.74, "hydrogen_bonds_accepted": 0, "angle_from_the_leaving_atom": 81}, {"atoms": "Zr6–O8", "group": "OH", "length_ang": 2.085, "bond_order": 0.65, "charge": -0.87, "hydrogen_bonds_accepted": 1, "angle_from_the_leaving_atom": 91}, {"atoms": "Zr6–O11", "group": "OH(O)", "length_ang": 3.066, "bond_order": 0.07, "charge": -0.47, "hydrogen_bonds_accepted": 0, "angle_from_the_leaving_atom": 74}, {"atoms": "Zr6–O13", "group": "OH", "length_ang": 2.006, "bond_order": 0.86, "charge": -0.87, "hydrogen_bonds_accepted": 0, "angle_from_the_leaving_atom": 113}, {"atoms": "Zr6–O14", "group": "OH", "length_ang": 2.034, "bond_order": 0.77, "charge": -0.91, "hydrogen_bonds_accepted": 0, "angle_from_the_leaving_atom": 138}], "other_changing_bonds": [{"atoms": "O4–H21", "length_ang": 1.494, "bond_order": 0.21}, {"atoms": "O11–H21", "length_ang": 1.037, "bond_order": 0.63}]}, {"point": "intermediate 4", "what": "an intermediate with the bond whole, and a new group other than water on the metal", "molecules": "Zr₂H₁₃O₁₂⁻", "free_energy_at_25_C_kJ_per_mol": {"ωB97M-V": -96.8, "PBE0-D3(BJ)": -67.8, "r²SCAN-D4": -94.6, "LC-ωPBE-D3(BJ)": -85.6, "ωB97M-V in C-PCM": -151.3}, "energy_without_thermal_terms_by_ωB97M-V_kJ_per_mol": -186.8, "centre": "Zr6", "centre's_charge": 1.66, "centre's_neighbours": [{"atoms": "Zr6–O5", "group": "O(Zr), which leaves", "length_ang": 1.96, "bond_order": 0.98, "charge": -0.85, "hydrogen_bonds_accepted": 0}, {"atoms": "Zr6–O7", "group": "OH", "length_ang": 2.102, "bond_order": 0.62, "charge": -0.9, "hydrogen_bonds_accepted": 1, "angle_from_the_leaving_atom": 101}, {"atoms": "Zr6–O8", "group": "OH", "length_ang": 2.105, "bond_order": 0.6, "charge": -0.88, "hydrogen_bonds_accepted": 1, "angle_from_the_leaving_atom": 93}, {"atoms": "Zr6–O9", "group": "OH", "length_ang": 2.039, "bond_order": 0.78, "charge": -0.9, "hydrogen_bonds_accepted": 0, "angle_from_the_leaving_atom": 102}, {"atoms": "Zr6–O11", "group": "O(O)", "length_ang": 2.213, "bond_order": 0.45, "charge": -0.55, "hydrogen_bonds_accepted": 1, "angle_from_the_leaving_atom": 96}, {"atoms": "Zr6–O13", "group": "OH₂", "length_ang": 2.439, "bond_order": 0.22, "charge": -0.72, "hydrogen_bonds_accepted": 0, "angle_from_the_leaving_atom": 175}]}, {"point": "saddle 6", "what": "Between the two ends of its descents, Zr6–O10 goes from 2.34 to 2.09 Å, H18 moves from O13 to O5 and H21 moves from O10 to O13.", "unstable_mode_per_cm": "1000i", "that_mode_mostly_changes": ["O13–H18", "O5–H18"], "free_energy_at_25_C_kJ_per_mol": {"ωB97M-V": -69.8, "PBE0-D3(BJ)": -52.5, "r²SCAN-D4": -82.2, "LC-ωPBE-D3(BJ)": -64.8, "ωB97M-V in C-PCM": -124.3}, "energy_without_thermal_terms_by_ωB97M-V_kJ_per_mol": -145.0, "centre": "Zr6", "centre's_charge": 1.74, "centre's_neighbours": [{"atoms": "Zr6–O5", "group": "OH(Zr), which leaves", "length_ang": 2.137, "bond_order": 0.54, "charge": -0.87, "hydrogen_bonds_accepted": 0}, {"atoms": "Zr6–O7", "group": "OH", "length_ang": 2.049, "bond_order": 0.77, "charge": -0.91, "hydrogen_bonds_accepted": 0, "angle_from_the_leaving_atom": 172}, {"atoms": "Zr6–O8", "group": "OH", "length_ang": 2.072, "bond_order": 0.66, "charge": -0.86, "hydrogen_bonds_accepted": 1, "angle_from_the_leaving_atom": 86}, {"atoms": "Zr6–O9", "group": "OH", "length_ang": 2.081, "bond_order": 0.63, "charge": -0.87, "hydrogen_bonds_accepted": 1, "angle_from_the_leaving_atom": 86}, {"atoms": "Zr6–O10", "group": "OH(O)", "length_ang": 2.264, "bond_order": 0.32, "charge": -0.46, "hydrogen_bonds_accepted": 0, "angle_from_the_leaving_atom": 85}, {"atoms": "Zr6–O11", "group": "O(O)", "length_ang": 2.078, "bond_order": 0.62, "charge": -0.55, "hydrogen_bonds_accepted": 0, "angle_from_the_leaving_atom": 93}], "other_changing_bonds": [{"atoms": "O5–H18", "length_ang": 1.171, "bond_order": 0.45}, {"atoms": "O10–H21", "length_ang": 1.1, "bond_order": 0.54}, {"atoms": "O13–H18", "length_ang": 1.271, "bond_order": 0.38}, {"atoms": "O13–H21", "length_ang": 1.367, "bond_order": 0.3}]}, "intermediate 3", "saddle 4", "the products' complex"], "barrier_at_25_C_kJ_per_mol": {"ωB97M-V": 42.8, "PBE0-D3(BJ)": 32.8, "r²SCAN-D4": 34.4, "LC-ωPBE-D3(BJ)": 40.7, "ωB97M-V in C-PCM": 43.4}}, "a_third_path": {"mechanism": "binding first: the metal takes a new group, beside its waters or in place of one, and the bond breaks afterwards", "points": ["the reactants' complex", {"point": "saddle 7", "what": "Between the two ends of its descents, Zr6–O11 forms.", "unstable_mode_per_cm": "112i", "that_mode_mostly_changes": ["Zr6–O11"], "free_energy_at_25_C_kJ_per_mol": {"ωB97M-V": -63.9, "PBE0-D3(BJ)": -39.6, "r²SCAN-D4": -63.0, "LC-ωPBE-D3(BJ)": -53.1, "ωB97M-V in C-PCM": -117.9}, "energy_without_thermal_terms_by_ωB97M-V_kJ_per_mol": -163.2, "centre": "Zr6", "centre's_charge": 1.71, "centre's_neighbours": [{"atoms": "Zr6–O5", "group": "O(Zr), which leaves", "length_ang": 1.948, "bond_order": 0.97, "charge": -0.87, "hydrogen_bonds_accepted": 0}, {"atoms": "Zr6–O7", "group": "OH₂", "length_ang": 2.336, "bond_order": 0.3, "charge": -0.74, "hydrogen_bonds_accepted": 0, "angle_from_the_leaving_atom": 81}, {"atoms": "Zr6–O8", "group": "OH", "length_ang": 2.086, "bond_order": 0.65, "charge": -0.87, "hydrogen_bonds_accepted": 1, "angle_from_the_leaving_atom": 92}, {"atoms": "Zr6–O9", "group": "OH", "length_ang": 2.035, "bond_order": 0.77, "charge": -0.91, "hydrogen_bonds_accepted": 0, "angle_from_the_leaving_atom": 138}, {"atoms": "Zr6–O11", "group": "OH(O)", "length_ang": 3.031, "bond_order": 0.08, "charge": -0.46, "hydrogen_bonds_accepted": 0, "angle_from_the_leaving_atom": 75}, {"atoms": "Zr6–O13", "group": "OH", "length_ang": 2.008, "bond_order": 0.85, "charge": -0.87, "hydrogen_bonds_accepted": 0, "angle_from_the_leaving_atom": 112}]}, {"point": "intermediate 5", "what": "an intermediate with the bond whole, and a new group other than water on the metal", "molecules": "Zr₂H₁₃O₁₂⁻", "free_energy_at_25_C_kJ_per_mol": {"ωB97M-V": -89.7, "PBE0-D3(BJ)": -61.7, "r²SCAN-D4": -87.4, "LC-ωPBE-D3(BJ)": -79.1, "ωB97M-V in C-PCM": -145.4}, "energy_without_thermal_terms_by_ωB97M-V_kJ_per_mol": -180.0, "centre": "Zr6", "centre's_charge": 1.67, "centre's_neighbours": [{"atoms": "Zr6–O5", "group": "O(Zr), which leaves", "length_ang": 2.038, "bond_order": 0.75, "charge": -0.85, "hydrogen_bonds_accepted": 0}, {"atoms": "Zr6–O7", "group": "OH", "length_ang": 2.123, "bond_order": 0.58, "charge": -0.88, "hydrogen_bonds_accepted": 1, "angle_from_the_leaving_atom": 86}, {"atoms": "Zr6–O8", "group": "OH", "length_ang": 2.132, "bond_order": 0.56, "charge": -0.91, "hydrogen_bonds_accepted": 1, "angle_from_the_leaving_atom": 90}, {"atoms": "Zr6–O9", "group": "OH", "length_ang": 2.057, "bond_order": 0.73, "charge": -0.92, "hydrogen_bonds_accepted": 0, "angle_from_the_leaving_atom": 166}, {"atoms": "Zr6–O11", "group": "OH(O)", "length_ang": 2.474, "bond_order": 0.22, "charge": -0.42, "hydrogen_bonds_accepted": 0, "angle_from_the_leaving_atom": 85}, {"atoms": "Zr6–O13", "group": "OH", "length_ang": 2.026, "bond_order": 0.81, "charge": -0.89, "hydrogen_bonds_accepted": 0, "angle_from_the_leaving_atom": 99}]}, {"point": "saddle 8", "what": "Between the two ends of its descents, H21 moves from O11 to O4.", "unstable_mode_per_cm": "526i", "that_mode_mostly_changes": ["O4–H21", "O11–H21"], "free_energy_at_25_C_kJ_per_mol": {"ωB97M-V": -88.8, "PBE0-D3(BJ)": -61.7, "r²SCAN-D4": -89.4, "LC-ωPBE-D3(BJ)": -79.8, "ωB97M-V in C-PCM": -144.9}, "energy_without_thermal_terms_by_ωB97M-V_kJ_per_mol": -170.2, "centre": "Zr6", "centre's_charge": 1.68, "centre's_neighbours": [{"atoms": "Zr6–O5", "group": "O(Zr), which leaves", "length_ang": 2.028, "bond_order": 0.78, "charge": -0.85, "hydrogen_bonds_accepted": 0}, {"atoms": "Zr6–O7", "group": "OH₂", "length_ang": 2.281, "bond_order": 0.35, "charge": -0.73, "hydrogen_bonds_accepted": 0, "angle_from_the_leaving_atom": 81}, {"atoms": "Zr6–O8", "group": "OH", "length_ang": 2.072, "bond_order": 0.68, "charge": -0.88, "hydrogen_bonds_accepted": 1, "angle_from_the_leaving_atom": 98}, {"atoms": "Zr6–O9", "group": "OH", "length_ang": 2.05, "bond_order": 0.75, "charge": -0.91, "hydrogen_bonds_accepted": 0, "angle_from_the_leaving_atom": 162}, {"atoms": "Zr6–O11", "group": "OH(O)", "length_ang": 2.358, "bond_order": 0.3, "charge": -0.48, "hydrogen_bonds_accepted": 0, "angle_from_the_leaving_atom": 86}, {"atoms": "Zr6–O13", "group": "OH", "length_ang": 2.034, "bond_order": 0.8, "charge": -0.89, "hydrogen_bonds_accepted": 0, "angle_from_the_leaving_atom": 95}], "other_changing_bonds": [{"atoms": "O4–H21", "length_ang": 1.208, "bond_order": 0.42}, {"atoms": "O11–H21", "length_ang": 1.203, "bond_order": 0.42}]}, "intermediate 4", "saddle 6", "intermediate 3", "saddle 4", "the products' complex"], "barrier_at_25_C_kJ_per_mol": {"ωB97M-V": 42.8, "PBE0-D3(BJ)": 32.8, "r²SCAN-D4": 34.4, "LC-ωPBE-D3(BJ)": 40.7, "ωB97M-V in C-PCM": 43.4}}, "ways_into_side_wells": [{"from": "intermediate 3", "to": "an intermediate with the bond whole, and a new group other than water on the metal", "point": "saddle 9", "what": "Between the two ends of its descents, H21 moves from O5 to O13 and H25 moves from O13 to O7.", "unstable_mode_per_cm": "408i", "that_mode_mostly_changes": ["O13–H21", "O5–H21", "O13–H25"], "free_energy_at_25_C_kJ_per_mol": {"ωB97M-V": -76.2, "PBE0-D3(BJ)": -62.7, "r²SCAN-D4": -93.3, "LC-ωPBE-D3(BJ)": -71.8, "ωB97M-V in C-PCM": -116.7}, "energy_without_thermal_terms_by_ωB97M-V_kJ_per_mol": -160.7, "centre": "Zr6", "centre's_charge": 1.73, "centre's_neighbours": [{"atoms": "Zr6–O5", "group": "OH(Zr), which leaves", "length_ang": 2.095, "bond_order": 0.6, "charge": -0.85, "hydrogen_bonds_accepted": 0}, {"atoms": "Zr6–O7", "group": "OH₂", "length_ang": 2.281, "bond_order": 0.35, "charge": -0.77, "hydrogen_bonds_accepted": 0, "angle_from_the_leaving_atom": 80}, {"atoms": "Zr6–O8", "group": "OH", "length_ang": 2.041, "bond_order": 0.78, "charge": -0.9, "hydrogen_bonds_accepted": 0, "angle_from_the_leaving_atom": 142}, {"atoms": "Zr6–O9", "group": "OH", "length_ang": 2.114, "bond_order": 0.58, "charge": -0.88, "hydrogen_bonds_accepted": 1, "angle_from_the_leaving_atom": 87}, {"atoms": "Zr6–O10", "group": "O(O)", "length_ang": 2.048, "bond_order": 0.67, "charge": -0.56, "hydrogen_bonds_accepted": 0, "angle_from_the_leaving_atom": 104}, {"atoms": "Zr6–O11", "group": "O(O)", "length_ang": 2.071, "bond_order": 0.6, "charge": -0.53, "hydrogen_bonds_accepted": 1, "angle_from_the_leaving_atom": 105}], "other_changing_bonds": [{"atoms": "O5–H21", "length_ang": 1.109, "bond_order": 0.52}, {"atoms": "O7–H25", "length_ang": 1.077, "bond_order": 0.57}, {"atoms": "O13–H21", "length_ang": 1.356, "bond_order": 0.31}, {"atoms": "O13–H25", "length_ang": 1.404, "bond_order": 0.28}]}, {"from": "intermediate 2", "to": "intermediate 4", "point": "saddle 10", "what": "Between the two ends of its descents, H21 moves from O5 to O13 and H24 moves from O13 to O12.", "unstable_mode_per_cm": "480i", "that_mode_mostly_changes": ["O13–H21", "O5–H21"], "free_energy_at_25_C_kJ_per_mol": {"ωB97M-V": -64.4, "PBE0-D3(BJ)": -47.5, "r²SCAN-D4": -76.5, "LC-ωPBE-D3(BJ)": -59.6, "ωB97M-V in C-PCM": -117.2}, "energy_without_thermal_terms_by_ωB97M-V_kJ_per_mol": -145.7, "centre": "Zr6", "centre's_charge": 1.72, "centre's_neighbours": [{"atoms": "Zr6–O5", "group": "OH(Zr), which leaves", "length_ang": 2.133, "bond_order": 0.53, "charge": -0.86, "hydrogen_bonds_accepted": 0}, {"atoms": "Zr6–O7", "group": "OH", "length_ang": 2.034, "bond_order": 0.78, "charge": -0.9, "hydrogen_bonds_accepted": 0, "angle_from_the_leaving_atom": 88}, {"atoms": "Zr6–O8", "group": "OH", "length_ang": 2.109, "bond_order": 0.59, "charge": -0.88, "hydrogen_bonds_accepted": 1, "angle_from_the_leaving_atom": 82}, {"atoms": "Zr6–O9", "group": "OH", "length_ang": 2.035, "bond_order": 0.8, "charge": -0.89, "hydrogen_bonds_accepted": 0, "angle_from_the_leaving_atom": 169}, {"atoms": "Zr6–O10", "group": "O(O)", "length_ang": 2.081, "bond_order": 0.61, "charge": -0.54, "hydrogen_bonds_accepted": 0, "angle_from_the_leaving_atom": 94}, {"atoms": "Zr6–O11", "group": "OH(O)", "length_ang": 2.298, "bond_order": 0.28, "charge": -0.43, "hydrogen_bonds_accepted": 0, "angle_from_the_leaving_atom": 93}], "other_changing_bonds": [{"atoms": "O5–H21", "length_ang": 1.12, "bond_order": 0.51}, {"atoms": "O12–H24", "length_ang": 1.063, "bond_order": 0.59}, {"atoms": "O13–H21", "length_ang": 1.338, "bond_order": 0.33}, {"atoms": "O13–H24", "length_ang": 1.436, "bond_order": 0.26}]}, {"from": "intermediate 4", "to": "an intermediate with the bond whole, and a new group other than water on the metal", "point": "saddle 11", "what": "Between the two ends of its descents, Zr6–O10 goes from 2.30 to 2.08 Å, H21 moves from O10 to O13, H24 moves from O4 to O7 and H26 moves from O13 to O14.", "unstable_mode_per_cm": "691i", "that_mode_mostly_changes": ["O14–H26", "O10–H21", "O13–H26", "O13–H21"], "free_energy_at_25_C_kJ_per_mol": {"ωB97M-V": -72.5, "PBE0-D3(BJ)": -56.1, "r²SCAN-D4": -87.3, "LC-ωPBE-D3(BJ)": -66.3, "ωB97M-V in C-PCM": -125.7}, "energy_without_thermal_terms_by_ωB97M-V_kJ_per_mol": -156.1, "centre": "Zr6", "centre's_charge": 1.68, "centre's_neighbours": [{"atoms": "Zr6–O5", "group": "O(Zr), which leaves", "length_ang": 2.035, "bond_order": 0.76, "charge": -0.88, "hydrogen_bonds_accepted": 0}, {"atoms": "Zr6–O7", "group": "OH", "length_ang": 2.13, "bond_order": 0.56, "charge": -0.88, "hydrogen_bonds_accepted": 1, "angle_from_the_leaving_atom": 82}, {"atoms": "Zr6–O8", "group": "OH", "length_ang": 2.095, "bond_order": 0.67, "charge": -0.95, "hydrogen_bonds_accepted": 0, "angle_from_the_leaving_atom": 165}, {"atoms": "Zr6–O9", "group": "OH", "length_ang": 2.069, "bond_order": 0.71, "charge": -0.94, "hydrogen_bonds_accepted": 0, "angle_from_the_leaving_atom": 91}, {"atoms": "Zr6–O10", "group": "O(O)", "length_ang": 2.155, "bond_order": 0.45, "charge": -0.5, "hydrogen_bonds_accepted": 1, "angle_from_the_leaving_atom": 94}, {"atoms": "Zr6–O11", "group": "O(O)", "length_ang": 2.131, "bond_order": 0.49, "charge": -0.55, "hydrogen_bonds_accepted": 1, "angle_from_the_leaving_atom": 96}], "other_changing_bonds": [{"atoms": "O4–H24", "length_ang": 1.033, "bond_order": 0.64}, {"atoms": "O7–H24", "length_ang": 1.515, "bond_order": 0.2}, {"atoms": "O10–H21", "length_ang": 1.319, "bond_order": 0.33}, {"atoms": "O13–H21", "length_ang": 1.123, "bond_order": 0.51}, {"atoms": "O13–H26", "length_ang": 1.126, "bond_order": 0.51}, {"atoms": "O14–H26", "length_ang": 1.311, "bond_order": 0.33}]}], "net_reaction": {"about": "That bond's reaction with the neutral reagent, between separate molecules in the continuum with no explicit water, each at 1 mol/L but for water, which is pure. Against eight measured equilibria, ωB97M-V's net reactions are 28 kJ/mol (109%) too favourable for the four in which HF replaces a borate's OH, and 6 (47%) off on average for the rest.", "smiles": "OO + [OH][Zr]([OH])([OH])[O][Zr]([OH])([OH])[OH] >> O[O][Zr]([OH])([OH])[OH] + [OH][Zr]([OH])([OH])[OH]", "free_energy_at_25_C_kJ_per_mol": {"ωB97M-V": 1.4, "PBE0-D3(BJ)": 6.0, "r²SCAN-D4": -2.0, "LC-ωPBE-D3(BJ)": 5.1, "CCSD(T)": 5.0, "ωB97M-V in C-PCM": -3.9}, "energy_without_thermal_terms_by_ωB97M-V_kJ_per_mol": 17.3}, "other_saddles_or_held_points": {"about": "These are the structures' own B3LYP-D4 energies, with no thermal terms, above the reactants' complex. None is on the paths above.", "list": [{"between": ["the products' complex", "an intermediate with the bond whole, and a new group other than water on the metal"], "is_a_saddle": true, "energy_kJ_per_mol": 29.4, "changing_bonds_ang": ["O–Zr 2.89"]}, {"between": ["intermediate 3", "an intermediate with the bond whole, and a new group other than water on the metal"], "is_a_saddle": true, "energy_kJ_per_mol": 42.2, "changing_bonds_ang": ["O–H 1.23", "O–H 1.32", "O–H 1.12", "O–H 1.19"]}]}, "starts_in_the_search": 7358, "series": ["M(OH)₃–OM(OH)₃, in which what changes is the element M", "Zr(OH)₃–OZr(OH)₃ with each etchant"], "structures_ang": {"the separate cluster": ["O -2.193 0.197 0.410", "Zr -0.830 1.626 0.613", "O -0.705 2.315 2.484", "O -1.152 3.175 -0.607", "O 0.803 0.642 0.095", "Zr 1.154 -1.198 -0.498", "O -0.678 -2.026 -0.481", "O 2.355 -2.143 0.782", "O 2.017 -1.304 -2.283", "H -1.859 -0.671 0.086", "H -0.730 1.782 3.292", "H -1.416 3.128 -1.537", "H -1.011 -2.685 -1.108", "H 2.250 -2.194 1.743", "H 1.997 -0.644 -2.992"], "the reactants' complex": ["O 2.898 0.108 0.463", "Zr 1.394 -1.380 -0.456", "O -0.075 -2.695 -1.073", "O 2.959 -2.219 -1.420", "O 0.518 0.239 -1.064", "Zr -0.444 1.822 -0.146", "O 1.277 1.946 1.102", "O -2.252 1.200 -1.070", "O -1.469 3.047 1.141", "O -2.995 -1.261 -1.262", "O -2.370 -1.853 -0.100", "O 1.024 -1.729 1.542", "O 0.042 3.288 -1.457", "O -1.097 0.093 1.438", "H 2.335 0.895 0.821", "H 0.040 -3.656 -1.074", "H -1.679 -0.537 0.950", "H 1.294 2.409 1.949", "H -3.049 1.715 -0.880", "H -1.863 2.914 2.012", "H -1.513 -2.230 -0.477", "H 0.577 -2.553 1.786", "H -2.701 -0.284 -1.198", "H -0.326 -0.474 1.684", "H 0.538 3.190 -2.281", "H 3.459 -0.203 1.190", "H 3.476 -1.793 -2.119"], "saddle 1": ["O -0.981 -1.603 -0.321", "Zr -1.433 -0.149 1.454", "O -2.392 -1.571 2.544", "O 0.401 -0.952 2.160", "O -0.061 1.218 0.349", "Zr 0.988 1.120 -1.525", "O 0.688 2.643 -2.803", "O -0.827 0.258 -2.159", "O 2.536 1.999 -0.585", "O 1.798 -2.150 -0.458", "O 2.209 -1.020 0.352", "O -1.674 1.413 2.737", "O 1.957 -0.437 -2.447", "O -3.042 0.233 0.257", "H -0.070 -1.971 -0.300", "H -1.980 -2.141 3.208", "H 0.391 -1.783 2.655", "H 1.264 3.419 -2.750", "H -0.981 -1.005 -1.132", "H 2.861 2.373 0.241", "H 1.494 -1.004 1.088", "H -2.080 1.309 3.609", "H 1.846 -1.711 -1.358", "H 0.425 1.773 0.977", "H 1.662 -0.703 -3.330", "H -3.346 -0.275 -0.507", "H -1.654 0.718 -1.956"], "intermediate 1": ["O 0.288 -1.093 3.301", "Zr -0.078 -1.702 1.407", "O -1.248 -3.301 1.869", "O -1.764 -0.443 1.055", "O 0.916 0.010 0.437", "Zr 0.655 1.364 -1.267", "O 2.519 0.901 -1.892", "O -0.477 -0.107 -2.215", "O 0.285 2.779 -2.657", "O -1.567 2.667 0.705", "O -1.497 1.610 -0.280", "O 1.673 -2.726 1.165", "O 0.954 2.866 0.188", "O -0.525 -2.277 -0.816", "H -0.267 -0.489 3.811", "H -1.757 -3.852 1.260", "H -2.643 -0.843 0.988", "H 3.085 0.230 -1.487", "H -1.380 0.071 -2.516", "H 0.152 3.735 -2.668", "H -1.664 0.721 0.297", "H 2.372 -2.581 0.515", "H -0.596 2.940 0.709", "H 1.779 0.150 0.858", "H 1.197 3.743 -0.144", "H 0.095 -2.913 -1.204", "H -0.510 -1.458 -1.419"], "saddle 2": ["O 0.228 -0.995 3.279", "Zr -0.165 -1.640 1.404", "O -1.530 -3.061 1.893", "O -1.744 -0.185 1.044", "O 0.956 -0.070 0.364", "Zr 0.783 1.397 -1.277", "O 2.693 1.011 -1.799", "O -0.240 -0.166 -2.247", "O 0.388 2.771 -2.688", "O -1.502 2.841 0.412", "O -1.356 1.671 -0.435", "O 1.463 -2.836 1.228", "O 1.091 2.877 0.199", "O -0.714 -2.202 -0.786", "H -0.288 -0.348 3.779", "H -2.110 -3.554 1.299", "H -2.657 -0.501 0.983", "H 3.344 0.412 -1.412", "H -0.963 0.038 -2.856", "H -0.345 3.317 -2.996", "H -1.585 0.759 0.292", "H 2.203 -2.781 0.610", "H -0.534 3.078 0.528", "H 1.857 -0.042 0.723", "H 1.503 2.592 1.027", "H -0.238 -2.966 -1.143", "H -0.538 -1.419 -1.427"], "intermediate 2": ["O 1.901 2.906 0.689", "Zr 1.574 0.914 0.665", "O 1.137 -1.385 0.675", "O 3.136 0.363 1.826", "O -0.288 0.936 -0.479", "Zr -2.215 -0.134 -0.468", "O -2.733 1.053 -2.022", "O -0.923 -1.758 -0.854", "O -3.794 -1.365 -0.650", "O -2.812 0.836 1.271", "O -1.904 -0.229 1.744", "O 2.468 0.568 -1.175", "O 0.986 -1.104 -2.795", "O 0.191 0.941 2.308", "H 1.533 3.528 1.332", "H 0.332 -1.621 0.104", "H 3.396 -0.523 2.112", "H -2.270 1.859 -2.291", "H -1.303 -2.648 -0.861", "H -3.960 -2.263 -0.965", "H -0.157 1.426 -1.306", "H 3.407 0.339 -1.222", "H 0.968 -1.763 1.551", "H 0.275 -1.380 -2.174", "H 1.546 -0.500 -2.249", "H 0.514 0.716 3.192", "H -1.006 0.287 2.043"], "saddle 3": ["O 0.613 -1.621 3.118", "Zr -0.397 -1.743 1.348", "O -1.006 -3.670 1.665", "O -2.151 -0.849 1.968", "O 0.368 0.325 0.910", "Zr 0.502 1.627 -0.827", "O 0.310 -0.250 -1.861", "O 2.696 0.904 -1.116", "O 1.708 3.079 0.006", "O -1.080 2.698 0.070", "O -1.801 1.592 -0.571", "O 1.069 -2.311 0.022", "O 0.304 2.527 -2.646", "O -1.509 -1.603 -0.716", "H 1.151 -0.853 3.355", "H -1.763 -3.929 2.207", "H -2.969 -0.692 1.480", "H 0.461 -0.255 -2.816", "H 2.810 -0.060 -1.126", "H 1.273 3.833 0.430", "H -2.014 0.988 0.170", "H 1.113 -1.765 -0.785", "H 3.357 1.259 -0.499", "H 0.249 0.872 1.702", "H -0.051 2.111 -3.443", "H -0.878 -1.065 -1.315", "H -2.365 -1.149 -0.730"], "intermediate 3": ["O 0.334 -1.205 3.079", "Zr -0.059 -1.913 1.197", "O -1.259 -3.458 1.762", "O -2.027 -0.652 1.319", "O 0.786 -0.008 0.464", "Zr 0.189 1.790 -0.622", "O -0.313 0.127 -2.153", "O -0.168 3.056 -2.183", "O 1.603 2.925 0.375", "O -1.142 2.520 0.769", "O -1.814 1.499 -0.072", "O 1.653 -2.987 1.036", "O 2.253 1.297 -1.752", "O -0.622 -2.022 -0.842", "H 0.409 -0.287 3.370", "H -2.218 -3.432 1.882", "H -2.300 -0.414 2.218", "H -1.099 0.312 -2.688", "H -0.227 2.834 -3.121", "H 1.341 3.385 1.184", "H -1.972 0.223 0.793", "H 1.917 -3.472 0.242", "H 2.150 0.978 -2.663", "H 1.586 0.190 0.974", "H 2.872 2.043 -1.805", "H -1.390 -2.557 -1.086", "H -0.483 -0.772 -1.679"], "saddle 4": ["O 0.793 0.993 1.706", "Zr -1.133 -0.243 1.909", "O 1.127 -1.712 -1.554", "O -2.114 1.237 2.878", "O -1.297 0.585 -0.008", "Zr 0.937 0.269 -2.229", "O -0.948 -0.162 -2.922", "O -0.137 2.227 -1.591", "O 2.040 0.824 -0.523", "O 1.803 1.326 -3.758", "O 2.235 -0.106 -3.750", "O -2.708 -1.509 1.770", "O 0.084 -1.880 0.806", "O -0.217 -0.993 3.563", "H 1.312 0.936 0.822", "H 0.482 -1.838 -0.132", "H -2.625 1.932 2.440", "H 0.435 2.883 -1.163", "H -0.678 1.783 -0.853", "H 2.826 0.278 -0.369", "H 1.442 0.907 2.419", "H -2.677 -2.384 1.361", "H 0.959 -2.463 -2.140", "H 0.692 -2.403 1.347", "H -1.579 0.537 -3.141", "H 0.714 -1.101 3.797", "H -1.767 0.076 -0.686"], "the products' complex": ["O 2.933 2.750 -0.472", "Zr 2.068 1.000 -1.025", "O 1.089 -1.040 -1.350", "O 1.792 1.595 -2.958", "O 1.667 0.599 1.008", "Zr -2.163 -0.898 1.100", "O -3.972 -1.720 0.554", "O -1.249 -1.734 -0.584", "O 0.031 -1.210 1.793", "O -1.588 1.101 1.131", "O -2.995 0.930 0.682", "O -0.117 1.634 -0.923", "O -2.390 -1.585 3.021", "O 3.771 -0.052 -1.313", "H 3.182 2.959 0.439", "H 1.645 -1.830 -1.281", "H 1.055 2.079 -3.351", "H -4.672 -1.206 0.128", "H -1.823 -1.921 -1.341", "H 0.118 -1.278 2.756", "H 0.699 -0.491 1.491", "H -0.715 1.423 -0.126", "H 0.148 -1.312 -1.045", "H -3.287 -1.799 3.316", "H 1.589 1.343 1.621", "H 3.855 -0.984 -1.556", "H -0.672 1.645 -1.716"], "saddle 5": ["O 0.745 -3.653 0.198", "Zr 0.896 -1.624 -0.183", "O 2.273 -1.057 1.265", "O -0.781 -1.403 1.158", "O 0.618 0.328 -0.675", "Zr 0.162 2.110 -0.020", "O 1.531 1.417 1.734", "O -1.239 2.361 -1.544", "O -0.882 -1.845 -1.752", "O -2.595 0.182 -1.027", "O -2.360 0.413 0.383", "O 2.161 -2.067 -1.752", "O 1.500 3.499 -0.576", "O -0.918 2.943 1.488", "H 0.099 -4.132 0.733", "H 2.498 -1.635 2.007", "H -1.253 -2.203 1.425", "H 1.242 1.564 2.647", "H -1.795 3.154 -1.554", "H -1.350 -2.695 -1.738", "H -1.739 -0.365 0.671", "H 2.379 -1.442 -2.457", "H -2.155 1.007 -1.408", "H -1.564 -1.155 -1.543", "H 2.193 3.349 -1.235", "H 1.854 0.462 1.666", "H -1.520 2.483 2.089"], "intermediate 4": ["O 2.519 2.554 -1.087", "Zr 2.343 0.675 -0.322", "O 1.963 -1.291 0.858", "O 3.771 0.877 1.153", "O 0.584 0.123 -1.169", "Zr -1.216 -0.533 -0.756", "O -2.379 1.106 -1.372", "O -0.494 -2.023 0.545", "O -1.620 -1.683 -2.391", "O -2.336 1.713 1.149", "O -1.435 0.569 1.151", "O 3.576 -0.232 -1.660", "O -3.388 -1.386 -0.044", "O 0.924 1.586 1.286", "H 1.987 3.311 -0.805", "H 2.251 -1.337 1.781", "H 3.830 0.435 2.010", "H -3.218 0.970 -1.834", "H -0.972 -2.329 1.328", "H -2.475 -2.009 -2.701", "H -2.559 1.746 0.176", "H 3.259 -0.640 -2.478", "H 1.005 -1.635 0.823", "H -3.453 -2.350 0.048", "H -3.685 -1.028 0.808", "H 1.240 1.612 2.201", "H -0.022 1.199 1.301"], "saddle 6": ["O -0.434 -0.341 3.720", "Zr -0.904 0.054 1.772", "O -2.579 -1.075 1.617", "O -1.843 1.813 2.122", "O -0.603 0.357 -0.265", "Zr 0.962 0.232 -1.713", "O 2.595 -0.061 -2.916", "O 1.930 1.648 -0.551", "O 1.142 -1.751 -1.108", "O -0.713 -0.144 -3.189", "O -0.157 1.227 -3.154", "O 1.215 0.999 1.846", "O -2.592 0.209 -1.657", "O 0.312 -1.869 1.324", "H 0.429 -0.376 4.153", "H -3.058 -0.616 -1.456", "H -2.142 2.414 1.426", "H -1.619 0.287 -0.842", "H 2.867 1.834 -0.709", "H 1.791 -2.351 -1.500", "H -1.642 -0.043 -2.608", "H 1.381 1.676 2.518", "H 1.566 1.344 0.962", "H -2.598 -2.017 1.401", "H 2.977 0.586 -3.525", "H 0.705 -1.912 0.388", "H 1.012 -2.124 1.943"], "saddle 7": ["O -0.097 -2.362 -1.324", "Zr 1.173 -1.335 0.403", "O 2.045 -0.123 1.855", "O -0.785 -1.360 1.242", "O 0.679 0.391 -0.570", "Zr -0.312 2.066 -0.481", "O 0.708 2.111 1.620", "O -1.275 1.664 -2.287", "O -1.891 2.833 0.549", "O -2.251 -0.649 -1.558", "O -2.422 -0.096 -0.230", "O 2.774 -1.837 -0.774", "O 0.784 3.641 -1.074", "O 1.432 -3.147 1.416", "H -0.896 -1.799 -1.490", "H 2.303 -0.479 2.717", "H -1.148 -2.192 1.574", "H 1.238 1.275 1.830", "H -1.953 2.273 -2.616", "H -2.489 2.346 1.132", "H -1.776 -0.650 0.353", "H 3.058 -2.718 -1.048", "H -1.897 0.171 -2.031", "H 0.367 -2.422 -2.174", "H 1.649 3.563 -1.502", "H 0.180 2.328 2.403", "H 0.804 -3.493 2.065"], "intermediate 5": ["O 0.413 -2.494 -1.997", "Zr 1.011 -1.281 -0.464", "O 1.743 -0.188 1.473", "O -0.629 -1.703 0.777", "O 0.339 0.449 -1.074", "Zr -0.738 2.067 -0.461", "O 0.467 2.011 1.286", "O -2.357 1.441 -1.700", "O -2.029 3.375 0.463", "O -3.252 0.100 0.308", "O -1.987 0.439 0.921", "O 2.971 -1.246 -1.017", "O 0.150 3.476 -1.613", "O 1.839 -3.156 0.805", "H -0.515 -2.713 -2.158", "H 2.693 0.005 1.484", "H -0.585 -2.200 1.605", "H 0.181 2.466 2.090", "H -2.110 0.843 -2.420", "H -2.643 3.309 1.204", "H -1.467 -0.454 0.904", "H 3.750 -1.619 -0.584", "H -3.113 0.544 -0.593", "H 2.554 -3.674 0.401", "H 0.859 3.286 -2.243", "H 1.266 0.723 1.488", "H 1.188 -3.806 1.117"], "saddle 8": ["O 0.245 -2.480 -2.006", "Zr 1.001 -1.232 -0.542", "O 1.684 -0.575 1.387", "O -0.846 -1.629 0.606", "O 0.289 0.522 -1.064", "Zr -0.782 2.085 -0.343", "O 0.593 1.732 1.442", "O -2.460 1.865 -1.538", "O -1.612 3.454 0.938", "O -3.338 0.252 0.354", "O -1.999 0.469 0.870", "O 2.868 -1.151 -1.348", "O 0.228 3.503 -1.395", "O 1.631 -3.340 0.458", "H -0.565 -2.998 -1.909", "H 2.643 -0.515 1.506", "H -0.788 -2.088 1.456", "H 0.307 1.985 2.331", "H -2.368 1.478 -2.421", "H -1.700 3.505 1.898", "H -1.454 -0.598 0.765", "H 3.606 -1.769 -1.276", "H -3.281 0.775 -0.493", "H 1.875 -4.052 -0.156", "H 0.814 3.293 -2.136", "H 1.065 0.817 1.501", "H 2.342 -3.307 1.118"], "saddle 9": ["O 1.605 2.533 0.056", "Zr 1.812 0.540 0.326", "O 1.575 -1.598 1.054", "O 3.294 0.560 1.713", "O 0.081 -0.068 -0.748", "Zr -1.809 -0.742 -0.146", "O -2.358 0.335 -2.080", "O -3.340 -1.974 -0.700", "O -0.808 -2.405 0.694", "O -2.628 0.889 0.783", "O -2.045 -0.041 1.789", "O 2.987 0.200 -1.278", "O -0.144 0.925 -2.982", "O 0.383 0.877 2.166", "H 1.054 3.126 0.585", "H 0.627 -1.994 0.963", "H 3.516 -0.077 2.405", "H -2.903 -0.154 -2.714", "H -3.989 -1.765 -1.385", "H -1.175 -2.822 1.487", "H 0.081 0.401 -1.752", "H 3.954 0.193 -1.260", "H 1.900 -1.818 1.940", "H 0.020 1.877 -2.921", "H -1.465 0.657 -2.589", "H -0.573 0.561 2.089", "H 0.349 1.784 2.504"], "saddle 10": ["O 1.290 2.617 1.278", "Zr 1.361 0.630 0.962", "O 1.356 -1.623 0.505", "O 3.181 0.312 1.785", "O -0.170 0.529 -0.470", "Zr -2.041 -0.496 -0.480", "O -2.586 0.671 -2.053", "O -0.782 -2.159 -0.788", "O -3.621 -1.761 -0.690", "O -2.725 0.407 1.265", "O -2.039 -0.784 1.800", "O 2.564 0.822 -0.968", "O 0.771 1.196 -2.631", "O 0.185 0.127 2.606", "H 0.563 3.207 1.035", "H 0.518 -1.946 0.012", "H 3.976 -0.119 1.445", "H -3.404 0.512 -2.545", "H -1.173 -3.039 -0.690", "H -3.717 -2.653 -1.048", "H 0.164 0.854 -1.488", "H 3.332 1.411 -0.988", "H 1.570 -2.269 1.194", "H 1.919 1.060 -1.778", "H 0.590 2.135 -2.782", "H 0.072 0.769 3.322", "H -1.157 -0.409 2.189"], "saddle 11": ["O -0.923 0.655 3.412", "Zr -0.781 -0.430 1.666", "O -0.027 1.678 0.909", "O 1.425 -0.644 2.192", "O -0.107 -1.076 -0.076", "Zr 1.151 -0.612 -1.606", "O 2.606 -0.682 -0.052", "O 2.770 -0.480 -2.930", "O 0.471 -2.223 -2.712", "O -0.188 0.848 -2.453", "O 0.803 1.490 -1.554", "O -1.421 -2.151 2.517", "O -2.386 1.172 -1.441", "O -2.613 0.194 0.780", "H -0.493 1.463 3.720", "H 0.225 1.691 -0.068", "H 1.819 -0.033 2.832", "H -3.037 0.762 -2.033", "H 3.606 -0.039 -2.729", "H 0.766 -2.362 -3.623", "H -1.370 1.002 -1.888", "H -1.475 -2.997 2.051", "H -0.613 2.433 1.063", "H 2.009 -0.634 1.339", "H 3.532 -0.449 -0.202", "H -2.506 0.714 -0.419", "H -3.242 0.709 1.306"]}, "run_times": ["search by a learned potential (OrbMol-v2) plus a model of solvation (27 atoms): 630 s on 32 vCPUs (AMD EPYC).", "convergence of saddles, with the descents to their ends, by B3LYP-D4 in C-PCM water, in PySCF, 30 runs (27 atoms): 469 to 3,922 s each on 16 vCPUs (AMD EPYC, Intel Xeon).", "relaxation of the lowest candidates by B3LYP-D4 in C-PCM water, in PySCF, 17 runs (27 atoms): 60 to 1,111 s each on 16 vCPUs (AMD EPYC, Intel Xeon).", "search by a learned potential (OrbMol-v2) plus a model of solvation, 5 runs (12 to 27 atoms): 128 to 5,570 s each on 16 vCPUs (AMD EPYC).", "vibrations by B3LYP-D4 in C-PCM water, in PySCF, 21 runs (27 atoms): 591 to 1,835 s each on 32 vCPUs (AMD EPYC, Intel Xeon).", "def2-TZVPD single points in PySCF, in four functionals in SMD water, and in ωB97M-V also in C-PCM and a vacuum, 38 runs (27 atoms): 726 to 1,314 s each on 8 vCPUs (AMD EPYC, Intel Xeon).", "relaxation of the lowest candidates by B3LYP-D4 in C-PCM water, in PySCF (15 atoms): 233 s on 8 vCPUs (AMD EPYC).", "vibrations by B3LYP-D4 in C-PCM water, in PySCF (15 atoms): 340 s on 16 vCPUs (AMD EPYC).", "relaxation of the lowest candidates by B3LYP-D4 in C-PCM water, in PySCF, 5 runs (4 to 12 atoms): 19 to 367 s each on 4 vCPUs (AMD EPYC).", "vibrations by B3LYP-D4 in C-PCM water, in PySCF, 5 runs (4 to 12 atoms): 13 to 231 s each on 4 vCPUs (AMD EPYC).", "search by a learned potential (OrbMol-v2) plus a model of solvation, with no result as it stopped with an error: 42 s on 16 vCPUs (Intel Xeon).", "def2-TZVPD single points in PySCF, in four functionals in SMD water, and in ωB97M-V also in C-PCM and a vacuum, 6 runs (4 to 15 atoms): 22 to 511 s each on 4 vCPUs (AMD EPYC, Intel Xeon).", "search by a learned potential (OrbMol-v2) plus a model of solvation, 3 runs (4 to 10 atoms): 60 to 387 s each on 4 vCPUs (AMD EPYC)."]}